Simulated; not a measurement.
{"series": "On α-AlF₃(01-12) with one added AlF₃ unit, Al(CH₃)₂L hands one L to one Al atom, and leaves with one of the surface's halogen atoms", "what_changes": "the ligand L", "about": "These values are gathered from the members' own records, and the series may have further members that aren't given here. A pair of members is compared in the methods that have both. The methods disagree on it if two put it in opposite orders, each by more than any stated margin, and it's otherwise too close to tell if one is within that margin. Signs are counted likewise. A percentage is null where the mean size is within the margin. Agreement between methods doesn't show that they're right.", "quantities": [{"quantity": "the largest rise on the whole way from the reactants to the products, any desorption included, in eV", "methods_and_checks": ["A model of a step in thermal atomic layer etching. Materials and reagents are varied systematically, so this pair needn't be a known or workable etch. A star marks what is bound to the surface. Each gas is the one written molecule, though some would condense or form dimers, as those of Al and Ga do strongly. Plane-wave PAW DFT on slabs in the DFT code, with no zero-point terms. A learned potential proposed the structures, r²SCAN+rVV10 converged them, and any other method is a single point on those. This sort missed our check against the temperatures at which chlorosilanes begin to exchange Cl for F on fluoride powders, which tests only an order. Over 14 cases, the path's highest point over the free reagent in r²SCAN+rVV10 put 16 of 22 like pairs (73%) in the measured order, where the mark was 75% and chance gives 50%. No other reagent or sort of surface was tested. Si(CH₃)₄, which doesn't react, lay above SiCl₄ on 5 of the 5 fluorides that have both values, where the mark was 5 of 6. No single step's measured barrier was found. RPBE has no dispersion term, so can put a state that dispersion binds, as it does a large adsorbed molecule, far too high. The methods' agreement is therefore also counted without it. A search with twice the effort and another seed led DFT to a highest saddle or a product over 0.1 eV lower in 8 of 28 repeated cases (by up to 1.19 eV), and to another sort of outcome in 3. On bare oxides alone, it found a lower one in 4 of 7. "], "members": [{"member": "CH₃", "note": "F* + Al(CH₃)₃ → CH₃* + AlF(CH₃)₂. Al goes to a terminal F of the same Al atom. The Al–F bond is already made at the path's start, and its forming may have a barrier. The barrier counts from a state in which one of the gas's ligands is also bonded to another metal atom than the reacting one, and so includes its release from there. In r²SCAN+rVV10 this path's own products lie 0.1 eV above the saddle. No path was converged up to one of its minima, so a higher saddle may lie there. In r²SCAN+rVV10 it is the leaving molecule's desorption (with any later settling of the surface), after the exchange, from the most strongly bound state that a separate search found, into which no path was calculated. Along the path alone it's 2.17 eV. Its own record lists a doubt.", "r²SCAN+rVV10": 2.9, "HSE06-D3(BJ)": 2.74, "rev-vdW-DF2": 2.51, "RPBE": 1.61, "ωB97M-V": 2.81}, {"member": "Cl", "note": "F* + AlCl(CH₃)₂ → Cl* + AlF(CH₃)₂. Al goes to a terminal F of the same Al atom. The Al–F bond is already made at the path's start, and its forming may have a barrier. In r²SCAN+rVV10 this path's own products lie 0.5 eV above the saddle. No path was converged up to one of its minima, so a higher saddle may lie there. In r²SCAN+rVV10 it is the leaving molecule's desorption (with any later settling of the surface), after the exchange, from the most strongly bound state that was found, into which no path was calculated. Along the path alone it's 2.41 eV. Its own record lists a doubt.", "r²SCAN+rVV10": 2.95, "HSE06-D3(BJ)": 2.79, "rev-vdW-DF2": 2.55, "RPBE": 1.65, "ωB97M-V": 2.86}, {"member": "H", "note": "F* + AlH(CH₃)₂ → H* + AlF(CH₃)₂. Al goes to a terminal F of the same Al atom. In r²SCAN+rVV10 it is the leaving molecule's desorption (with any later settling of the surface), after the exchange, from the most strongly bound state that a separate search found, into which no path was calculated. Along the path alone it's 2.30 eV. No saddle was found on its path. Its own record lists a doubt.", "r²SCAN+rVV10": 2.9, "HSE06-D3(BJ)": 2.74, "rev-vdW-DF2": 2.51, "RPBE": 1.62, "ωB97M-V": 2.81}], "agreement": {"margin": 0.03, "all methods but RPBE": {"on_each_member's_sign": {"agree": 3, "disagree": 0}, "on_each_pair's_order": {"agree": 2, "disagree": 0, "too_close_to_tell": 1}}, "all methods": {"on_each_member's_sign": {"agree": 3, "disagree": 0}, "on_each_pair's_order": {"agree": 1, "disagree": 0, "too_close_to_tell": 2}}, "HSE06-D3(BJ) against r²SCAN+rVV10": {"on_each_member's_sign": {"agree": 3, "disagree": 0}, "on_each_pair's_order": {"agree": 2, "disagree": 0, "too_close_to_tell": 1}, "mean_difference": -0.16, "mean_absolute_difference_as_percent_of_the_mean_size": 5.5, "mean_absolute_difference_in_changes_between_members_as_percent_of_their_mean_size": 0.0}, "rev-vdW-DF2 against r²SCAN+rVV10": {"on_each_member's_sign": {"agree": 3, "disagree": 0}, "on_each_pair's_order": {"agree": 2, "disagree": 0, "too_close_to_tell": 1}, "mean_difference": -0.393, "mean_absolute_difference_as_percent_of_the_mean_size": 13.5, "mean_absolute_difference_in_changes_between_members_as_percent_of_their_mean_size": 20.0}, "ωB97M-V against r²SCAN+rVV10": {"on_each_member's_sign": {"agree": 3, "disagree": 0}, "on_each_pair's_order": {"agree": 2, "disagree": 0, "too_close_to_tell": 1}, "mean_difference": -0.09, "mean_absolute_difference_as_percent_of_the_mean_size": 3.1, "mean_absolute_difference_in_changes_between_members_as_percent_of_their_mean_size": 0.0}, "RPBE against r²SCAN+rVV10": {"on_each_member's_sign": {"agree": 3, "disagree": 0}, "on_each_pair's_order": {"agree": 1, "disagree": 0, "too_close_to_tell": 2}, "mean_difference": -1.29, "mean_absolute_difference_as_percent_of_the_mean_size": 44.2, "mean_absolute_difference_in_changes_between_members_as_percent_of_their_mean_size": 40.0}}}, {"quantity": "the saddle's energy from the gas, in eV", "methods_and_checks": ["A model of a step in thermal atomic layer etching. Materials and reagents are varied systematically, so this pair needn't be a known or workable etch. A star marks what is bound to the surface. Each gas is the one written molecule, though some would condense or form dimers, as those of Al and Ga do strongly. Plane-wave PAW DFT on slabs in the DFT code, with no zero-point terms. A learned potential proposed the structures, r²SCAN+rVV10 converged them, and any other method is a single point on those. This sort missed our check against the temperatures at which chlorosilanes begin to exchange Cl for F on fluoride powders, which tests only an order. Over 14 cases, the path's highest point over the free reagent in r²SCAN+rVV10 put 16 of 22 like pairs (73%) in the measured order, where the mark was 75% and chance gives 50%. No other reagent or sort of surface was tested. Si(CH₃)₄, which doesn't react, lay above SiCl₄ on 5 of the 5 fluorides that have both values, where the mark was 5 of 6. No single step's measured barrier was found. RPBE has no dispersion term, so can put a state that dispersion binds, as it does a large adsorbed molecule, far too high. The methods' agreement is therefore also counted without it. A search with twice the effort and another seed led DFT to a highest saddle or a product over 0.1 eV lower in 8 of 28 repeated cases (by up to 1.19 eV), and to another sort of outcome in 3. On bare oxides alone, it found a lower one in 4 of 7. "], "members": [{"member": "CH₃", "note": "F* + Al(CH₃)₃ → CH₃* + AlF(CH₃)₂. Al goes to a terminal F of the same Al atom. The Al–F bond is already made at the path's start, and its forming may have a barrier. The barrier counts from a state in which one of the gas's ligands is also bonded to another metal atom than the reacting one, and so includes its release from there. In r²SCAN+rVV10 this path's own products lie 0.1 eV above the saddle. No path was converged up to one of its minima, so a higher saddle may lie there. Its own record lists a doubt.", "r²SCAN+rVV10": -0.42, "HSE06-D3(BJ)": -0.35, "rev-vdW-DF2": -0.24, "RPBE": 0.28, "ωB97M-V": -0.37}, {"member": "Cl", "note": "F* + AlCl(CH₃)₂ → Cl* + AlF(CH₃)₂. Al goes to a terminal F of the same Al atom. The Al–F bond is already made at the path's start, and its forming may have a barrier. In r²SCAN+rVV10 this path's own products lie 0.5 eV above the saddle. No path was converged up to one of its minima, so a higher saddle may lie there. Its own record lists a doubt.", "r²SCAN+rVV10": -0.43, "HSE06-D3(BJ)": -0.4, "rev-vdW-DF2": -0.3, "RPBE": 0.09, "ωB97M-V": -0.41}, {"member": "H", "note": "F* + AlH(CH₃)₂ → H* + AlF(CH₃)₂. Al goes to a terminal F of the same Al atom. The path rises with no saddle."}], "agreement": {"margin": 0.03, "all methods but RPBE": {"on_each_member's_sign": {"agree": 2, "disagree": 0}, "on_each_pair's_order": {"agree": 0, "disagree": 0, "too_close_to_tell": 1}}, "all methods": {"on_each_member's_sign": {"agree": 0, "disagree": 2}, "on_each_pair's_order": {"agree": 0, "disagree": 0, "too_close_to_tell": 1}}, "HSE06-D3(BJ) against r²SCAN+rVV10": {"on_each_member's_sign": {"agree": 2, "disagree": 0}, "on_each_pair's_order": {"agree": 0, "disagree": 0, "too_close_to_tell": 1}, "mean_difference": 0.05, "mean_absolute_difference_as_percent_of_the_mean_size": 11.8, "mean_absolute_difference_in_changes_between_members_as_percent_of_their_mean_size": null}, "rev-vdW-DF2 against r²SCAN+rVV10": {"on_each_member's_sign": {"agree": 2, "disagree": 0}, "on_each_pair's_order": {"agree": 0, "disagree": 0, "too_close_to_tell": 1}, "mean_difference": 0.155, "mean_absolute_difference_as_percent_of_the_mean_size": 36.5, "mean_absolute_difference_in_changes_between_members_as_percent_of_their_mean_size": null}, "ωB97M-V against r²SCAN+rVV10": {"on_each_member's_sign": {"agree": 2, "disagree": 0}, "on_each_pair's_order": {"agree": 0, "disagree": 0, "too_close_to_tell": 1}, "mean_difference": 0.035, "mean_absolute_difference_as_percent_of_the_mean_size": 8.2, "mean_absolute_difference_in_changes_between_members_as_percent_of_their_mean_size": null}, "RPBE against r²SCAN+rVV10": {"on_each_member's_sign": {"agree": 0, "disagree": 2}, "on_each_pair's_order": {"agree": 0, "disagree": 0, "too_close_to_tell": 1}, "mean_difference": 0.61, "mean_absolute_difference_as_percent_of_the_mean_size": 143.5, "mean_absolute_difference_in_changes_between_members_as_percent_of_their_mean_size": null}}}, {"quantity": "the adsorption energy, in eV", "methods_and_checks": ["A model of a step in thermal atomic layer etching. Materials and reagents are varied systematically, so this pair needn't be a known or workable etch. A star marks what is bound to the surface. Each gas is the one written molecule, though some would condense or form dimers, as those of Al and Ga do strongly. Plane-wave PAW DFT on slabs in the DFT code, with no zero-point terms. A learned potential proposed the structures, r²SCAN+rVV10 converged them, and any other method is a single point on those. This sort missed our check against the temperatures at which chlorosilanes begin to exchange Cl for F on fluoride powders, which tests only an order. Over 14 cases, the path's highest point over the free reagent in r²SCAN+rVV10 put 16 of 22 like pairs (73%) in the measured order, where the mark was 75% and chance gives 50%. No other reagent or sort of surface was tested. Si(CH₃)₄, which doesn't react, lay above SiCl₄ on 5 of the 5 fluorides that have both values, where the mark was 5 of 6. No single step's measured barrier was found. RPBE has no dispersion term, so can put a state that dispersion binds, as it does a large adsorbed molecule, far too high. The methods' agreement is therefore also counted without it. A search with twice the effort and another seed led DFT to a highest saddle or a product over 0.1 eV lower in 8 of 28 repeated cases (by up to 1.19 eV), and to another sort of outcome in 3. On bare oxides alone, it found a lower one in 4 of 7. "], "members": [{"member": "CH₃", "note": "F* + Al(CH₃)₃ → CH₃* + AlF(CH₃)₂. The gas is bound as an adduct, by its Al to the surface's F. Its own record lists a doubt.", "r²SCAN+rVV10": -1.96, "HSE06-D3(BJ)": -1.84, "rev-vdW-DF2": -1.62, "RPBE": -0.58, "ωB97M-V": -1.88}, {"member": "Cl", "note": "F* + AlCl(CH₃)₂ → Cl* + AlF(CH₃)₂. The gas is bound as an adduct, by its Al to the surface's F. Its own record lists a doubt.", "r²SCAN+rVV10": -2.31, "HSE06-D3(BJ)": -2.21, "rev-vdW-DF2": -1.96, "RPBE": -0.96, "ωB97M-V": -2.25}, {"member": "H", "note": "F* + AlH(CH₃)₂ → H* + AlF(CH₃)₂. The gas is bound as an adduct, by its Al to the surface's F. Its own record lists a doubt.", "r²SCAN+rVV10": -2.5, "HSE06-D3(BJ)": -2.42, "rev-vdW-DF2": -2.23, "RPBE": -1.46, "ωB97M-V": -2.39}], "agreement": {"margin": 0.03, "all methods but RPBE": {"on_each_member's_sign": {"agree": 3, "disagree": 0}, "on_each_pair's_order": {"agree": 3, "disagree": 0}}, "all methods": {"on_each_member's_sign": {"agree": 3, "disagree": 0}, "on_each_pair's_order": {"agree": 3, "disagree": 0}}, "HSE06-D3(BJ) against r²SCAN+rVV10": {"on_each_member's_sign": {"agree": 3, "disagree": 0}, "on_each_pair's_order": {"agree": 3, "disagree": 0}, "mean_difference": 0.1, "mean_absolute_difference_as_percent_of_the_mean_size": 4.4, "mean_absolute_difference_in_changes_between_members_as_percent_of_their_mean_size": 7.4}, "rev-vdW-DF2 against r²SCAN+rVV10": {"on_each_member's_sign": {"agree": 3, "disagree": 0}, "on_each_pair's_order": {"agree": 3, "disagree": 0}, "mean_difference": 0.32, "mean_absolute_difference_as_percent_of_the_mean_size": 14.2, "mean_absolute_difference_in_changes_between_members_as_percent_of_their_mean_size": 14.8}, "ωB97M-V against r²SCAN+rVV10": {"on_each_member's_sign": {"agree": 3, "disagree": 0}, "on_each_pair's_order": {"agree": 3, "disagree": 0}, "mean_difference": 0.0833, "mean_absolute_difference_as_percent_of_the_mean_size": 3.7, "mean_absolute_difference_in_changes_between_members_as_percent_of_their_mean_size": 9.3}, "RPBE against r²SCAN+rVV10": {"on_each_member's_sign": {"agree": 3, "disagree": 0}, "on_each_pair's_order": {"agree": 3, "disagree": 0}, "mean_difference": 1.26, "mean_absolute_difference_as_percent_of_the_mean_size": 55.7, "mean_absolute_difference_in_changes_between_members_as_percent_of_their_mean_size": 63.0}}}, {"quantity": "the reaction energy, in eV", "methods_and_checks": ["A model of a step in thermal atomic layer etching. Materials and reagents are varied systematically, so this pair needn't be a known or workable etch. A star marks what is bound to the surface. Each gas is the one written molecule, though some would condense or form dimers, as those of Al and Ga do strongly. Plane-wave PAW DFT on slabs in the DFT code, with no zero-point terms. A learned potential proposed the structures, r²SCAN+rVV10 converged them, and any other method is a single point on those. This sort missed our check against the temperatures at which chlorosilanes begin to exchange Cl for F on fluoride powders, which tests only an order. Over 14 cases, the path's highest point over the free reagent in r²SCAN+rVV10 put 16 of 22 like pairs (73%) in the measured order, where the mark was 75% and chance gives 50%. No other reagent or sort of surface was tested. Si(CH₃)₄, which doesn't react, lay above SiCl₄ on 5 of the 5 fluorides that have both values, where the mark was 5 of 6. No single step's measured barrier was found. RPBE has no dispersion term, so can put a state that dispersion binds, as it does a large adsorbed molecule, far too high. The methods' agreement is therefore also counted without it. A search with twice the effort and another seed led DFT to a highest saddle or a product over 0.1 eV lower in 8 of 28 repeated cases (by up to 1.19 eV), and to another sort of outcome in 3. On bare oxides alone, it found a lower one in 4 of 7. "], "members": [{"member": "CH₃", "note": "F* + Al(CH₃)₃ → CH₃* + AlF(CH₃)₂. Its own record lists a doubt.", "r²SCAN+rVV10": -0.31, "HSE06-D3(BJ)": -0.33, "rev-vdW-DF2": -0.38, "RPBE": -0.36, "ωB97M-V": -0.35}, {"member": "Cl", "note": "F* + AlCl(CH₃)₂ → Cl* + AlF(CH₃)₂. Its own record lists a doubt.", "r²SCAN+rVV10": 0.1, "HSE06-D3(BJ)": 0.08, "rev-vdW-DF2": 0.07, "RPBE": 0.09, "ωB97M-V": 0.07}, {"member": "H", "note": "F* + AlH(CH₃)₂ → H* + AlF(CH₃)₂. Its own record lists a doubt.", "r²SCAN+rVV10": -0.2, "HSE06-D3(BJ)": -0.22, "rev-vdW-DF2": -0.28, "RPBE": -0.29, "ωB97M-V": -0.24}], "agreement": {"margin": 0.03, "all methods but RPBE": {"on_each_member's_sign": {"agree": 3, "disagree": 0}, "on_each_pair's_order": {"agree": 3, "disagree": 0}}, "all methods": {"on_each_member's_sign": {"agree": 3, "disagree": 0}, "on_each_pair's_order": {"agree": 3, "disagree": 0}}, "HSE06-D3(BJ) against r²SCAN+rVV10": {"on_each_member's_sign": {"agree": 3, "disagree": 0}, "on_each_pair's_order": {"agree": 3, "disagree": 0}, "mean_difference": -0.02, "mean_absolute_difference_as_percent_of_the_mean_size": 9.8, "mean_absolute_difference_in_changes_between_members_as_percent_of_their_mean_size": 0.0}, "rev-vdW-DF2 against r²SCAN+rVV10": {"on_each_member's_sign": {"agree": 3, "disagree": 0}, "on_each_pair's_order": {"agree": 3, "disagree": 0}, "mean_difference": -0.06, "mean_absolute_difference_as_percent_of_the_mean_size": 29.5, "mean_absolute_difference_in_changes_between_members_as_percent_of_their_mean_size": 12.2}, "ωB97M-V against r²SCAN+rVV10": {"on_each_member's_sign": {"agree": 3, "disagree": 0}, "on_each_pair's_order": {"agree": 3, "disagree": 0}, "mean_difference": -0.0367, "mean_absolute_difference_as_percent_of_the_mean_size": 18.0, "mean_absolute_difference_in_changes_between_members_as_percent_of_their_mean_size": 2.4}, "RPBE against r²SCAN+rVV10": {"on_each_member's_sign": {"agree": 3, "disagree": 0}, "on_each_pair's_order": {"agree": 3, "disagree": 0}, "mean_difference": -0.05, "mean_absolute_difference_as_percent_of_the_mean_size": 24.6, "mean_absolute_difference_in_changes_between_members_as_percent_of_their_mean_size": 19.5}}}]}